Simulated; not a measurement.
{"formula": "BaIn4F12", "space_group": "Im-3m", "property": "optical response and colour of a metal", "method": {"name": "r²SCAN", "program": "dft", "known_error": "In our tests on 21 metals, its reflectance near 633 nm missed the measured one by 4 percentage points in the median, but by 19 to 28 in copper, TiN and AuAl₂, and in an earlier test by 38 in VN."}, "notes": ["The spectrum is that of independent particles, without local fields or spin–orbit coupling. The free electrons' damping isn't calculated, but taken as 0.1 eV. The transitions between bands are smeared by 0.1 eV, and their lifetimes, which would smooth peaks and dips, are left out.", "A reflectance is a flat surface's at normal incidence, and the colour is that of its mirror reflection in daylight. They and ε are means over polarisations. The film is free-standing and has that mean ε, and the sunlight is AM1.5G. The sphere is far smaller than the wavelength, and a value for a range is a mean over photon energy.", "The lowest plasmon is taken as the first energy at which ε₁ rises through zero with an ε₂ under 2, or under 5 if that zero is sharp. The strongest peak of energy loss can lie far higher."], "caution": "The crystal's structure or ground state is in some doubt; see the notes after the results.", "values": {"unscreened_plasma_energy_of_free_electrons_eV": 2.3, "lowest_plasmon_eV": 2.22, "interband_onset_eV": null, "width_of_clear_window_above_plasmon_eV": 5.25, "reflectance_percent": {"450 nm": 0, "550 nm": 31, "633 nm": 80, "650 nm": 82}, "permittivity_at_633_nm": {"ε1": -0.64, "ε2": 0.15}, "interband_ε2": {"0.5 eV": 9.5, "0.75 eV": 2.1, "1 eV": 0.72, "1.25 eV": 0.34, "1.5 eV": 0.18, "2 eV": 0.07, "3 eV": 0.01, "5 eV": 0.17}, "plasmonic_quality_−ε1/ε2_at_633_nm": 4.4, "colour_CIELAB": {"L*": 70, "a*": 34, "b*": 105, "C*": 110}, "sunlight_absorbed_by_an_opaque_piece_percent": 36, "daylight_through_a_10_nm_film_percent": 99, "absorption_of_a_small_sphere_in_water_um2_per_um3": {"400 to 700 nm": 1.9, "700 to 1350 nm": 59}, "mean_interband_ε2_from_800_to_2500_nm": 1.7}, "structure": {"cell": {"a": 8.636}, "sites": [["Ba", "2a", 0, 0, 0], ["In", "8c", 0.25, 0.25, 0.25], ["F", "24h", 0, 0.2329, 0.2329]], "relaxed_in": "r²SCAN", "starting_structure": "a calculated one from the Alexandria database"}, "ground_state": {"method": "r²SCAN", "program": "dft", "energy_above_hull_meV_per_atom": 141, "magnetic_order": "none"}, "notes_on_the_results": {"notes": ["With the transitions between bands, the lowest plasmon lies at 2.22 eV, where the mean ε₁ rises through zero and ε₂, with the free electrons' part, is 0.10.", "Up to 8 eV, the mean ε₂ of the transitions between bands has a local peak of 0.17 at 5.0 eV. It is already over 1 at 0.3 eV, the lowest energy that is looked at, so no onset is given. But it falls under 1 higher up. Counting only energies below 5 eV, it stays there longest from 0.92 eV, and that stretch ends at 7.48 eV. It stays under 1 from the plasmon up to 7.48 eV, which is a clear window of 5.25 eV.", "Between 0.5 and 5 eV, a small sphere of it in water absorbs with its most prominent peak at 1.38 eV, where its cross-section for each volume is 335 μm² per μm³ and ε is −3.5 + 0.44i. The sphere's plasmon needs ε₁ near −3.5 and a small ε₂.", "The remaining notes are on the crystal's structure and ground state.", "The crystal's relaxation began in space group Im-3 with 17 atoms in the primitive cell, and ended within 0.03 Å of the higher symmetry of space group Im-3m.", "The ground state's Fermi level lies about 2.1 eV above a gap of about 3.9 eV, with 2 electrons between them for every 17 atoms.", "In our runs, under 1% of the halogen-rich crystals that began from a measured structure were metals without moments. So the real crystal may distort, split its valences or take moments, and have a gap, though HSE06 seldom opened one in such a metal's own structure."]}, "run_times": {"this_property": ["r²SCAN single point with independent-particle optics (17 atoms, 6×6×6 k-mesh, 173 bands, k·p interpolation between the k-points): 74 s on 4 vCPUs (AMD EPYC)."]}}